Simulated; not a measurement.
{"formula": "La2Cu3AgGa4", "space_group": "P-4m2", "property": "Bader charges", "method": {"name": "r²SCAN, with Bader's analysis of the density", "program": "our DFT code", "known_error": "In our tests on over 100 crystals, our DFT code's and VASP's mean charges of an element differed by 0.01 e in the median, and by about 0.3 e at most, in perchlorates, where our DFT code's match a calculation with all the electrons."}, "notes": ["Sites are numbered by element in the order of the structure's list, and are given only where an element's atoms differ by 0.05 e or more.", "A Bader charge is not an oxidation state: in a salt it's usually smaller, and in an alloy it also counts how the atoms share the space.", "Our own script averages the atoms' charges, and gives any maximum of the density on a bond between two like atoms of a non-metal or metalloid to those atoms.", "Electrons between the atoms, as in an electride, count as an atom's unless the density has a maximum there."], "values": {"mean_charges_e": {"La": 1.54, "Cu": -0.53, "Ag": -0.6, "Ga": -0.22}, "charges_of_unlike_sites_e": {"Cu1": -0.36, "Cu2": -0.62, "Ga1": -0.19, "Ga2": -0.19, "Ga3": -0.25}, "mean_basin_volumes_Å3": {"La": 22.2, "Cu": 17.1, "Ag": 20.9, "Ga": 18.3}}, "structure": {"cell": {"a": 4.311, "c": 10.216}, "sites": [["La", "2g", 0, 0.5, 0.2548], ["Cu", "1a", 0, 0, 0], ["Cu", "2g", 0, 0.5, 0.6238], ["Ag", "1b", 0.5, 0.5, 0], ["Ga", "1c", 0.5, 0.5, 0.5], ["Ga", "1d", 0, 0, 0.5], ["Ga", "2g", 0, 0.5, 0.8623]], "relaxed_in": "r²SCAN", "starting_structure": "a calculated one from the Alexandria database"}, "ground_state": {"method": "r²SCAN", "program": "our DFT code", "energy_above_hull_meV_per_atom": 32, "magnetic_order": "none"}, "run_times": {"this_property": ["Our DFT code, r²SCAN single point with Bader charges (10 atoms, 486 k-points): 58 s on 4 vCPUs (AMD EPYC)."]}}